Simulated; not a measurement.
{"formula": "Ba2NiMnClF7", "space_group": "P2_1/m", "property": "orbital make-up of the electronic states", "method": {"name": "r²SCAN+U (U = 2.4 eV on Ni and 1.7 eV on Mn), with Löwdin's projections of the states", "program": "our DFT code", "known_error": "In our tests on eleven compounds of Cr to Ni, VASP's U, which acts on other orbitals than our DFT code's, gave the d states 1 to 9 points more of the valence edge, in one made the lowest empty state another band's, and moved the d states' centre up by up to 0.4 eV and the anion's p down by up to 0.6 in the five where those were compared, while another choice of orbitals often changes a share by 10 to 60% of itself."}, "notes": ["Our DFT code projects the states on free atoms' orbitals, made orthogonal by Löwdin's method, and our own script averages over energy, so counts and shares are approximate.", "A shell's centre is the mean energy of the middle 80% of its filled states, over all its element's atoms, and its marks are the means around their 10% and 90% points. Its count includes its share of the bonds, so a formally empty shell has one too.", "What a shell has below the lowest energy that is counted, as in the 2s bands of N, O and F, is left out, so its count can be short.", "Energies are from the valence-band top, and states are counted down to −12 eV, or −17 for Ba 5p. A shell may have gaps between its marks, so its centre is a mean and needn't be a level. Weight in a distant band can pull a mark far out, and the centre too.", "The U lowers the filled states of the shell that it acts on and raises the empty ones, so these figures depend on its size.", "The shares of the highest filled and the lowest empty state are means over any states that are degenerate with them. Those within 0.3 eV can differ, since a flatter band nearby can outweigh that state.", "The rest of the states lies in shells that aren't named, such as most elements' outer s, or in no orbital, as between the atoms. Most metals' empty p shells aren't projected on, so their neighbours' counts and shares take in part of that weight.", "The empty d shell of Ba is projected on for the shares, and not for the counts.", "The d shell of Ba is wide enough to take in part of the neighbours' states, so its weight in the filled states can be too high.", "These states are calculated without spin–orbit coupling, which would split Ba 5p.", "The remaining notes are on the crystal's structure and ground state.", "In our tests on five chlorides and bromides, the gap in r²SCAN with a U was up to 1.5 eV too narrow. We have tested no fluoride, whose gap may be several eV too narrow.", "r²SCAN+U can choose the wrong magnetic order, or give one to a crystal that really has none."], "caution": "The crystal's structure or ground state is in some doubt; see the notes after the results.", "structure": {"cell": {"a": 7.693, "b": 5.84, "c": 8.937, "beta": 106.12}, "sites": [["Ba", "2e", 0.1628, 0.25, 0.4072], ["Ba", "2e", 0.1984, 0.25, 0.9267], ["Ni", "2e", 0.6915, 0.25, 0.833], ["Mn", "2e", 0.6654, 0.25, 0.2676], ["Cl", "2e", 0.6185, 0.25, 0.5457], ["F", "2e", 0.7608, 0.25, 0.0668], ["F", "4f", 0.1387, 0.0033, 0.6526], ["F", "4f", 0.1244, 0.508, 0.1574], ["F", "4f", 0.5149, 0.0025, 0.8371]], "relaxed_in": "r²SCAN+U (U = 2.4 eV on Ni and 1.7 eV on Mn)", "starting_structure": "a measured one from the Crystallography Open Database"}, "values": {"filled_shells": {"Ba 5p": {"electrons_per_atom": 6.0, "centre_eV": -11.21, "lower_mark_eV": -11.3, "upper_mark_eV": -10.3}, "Ni 3d": {"electrons_per_atom": 8.2, "centre_eV": -3.0, "lower_mark_eV": -5.8, "upper_mark_eV": -1.6}, "Mn 3d": {"electrons_per_atom": 5.2, "centre_eV": -1.98, "lower_mark_eV": -5.0, "upper_mark_eV": -0.2}, "Cl 3p": {"electrons_per_atom": 5.7, "centre_eV": -2.85, "lower_mark_eV": -4.7, "upper_mark_eV": -1.6}, "F 2p": {"electrons_per_atom": 5.8, "centre_eV": -4.05, "lower_mark_eV": -5.6, "upper_mark_eV": -2.6}}, "shares_within_0.3_eV_of_the_valence_band_top_percent": {"Mn 3d": 67, "F 2p": 28, "Ni 3d": 2, "Ba 5d": 1, "the rest": 3}, "shares_within_0.3_eV_of_the_conduction_band_bottom_percent": {"Ni 3d": 83, "F 2p": 6, "Cl 3p": 2, "Ba 5d": 1, "Mn 3d": 1, "the rest": 6}, "shares_of_the_highest_filled_state_percent": {"Mn 3d": 66, "F 2p": 30, "Ni 3d": 2, "the rest": 2}, "shares_of_the_lowest_empty_state_percent": {"Ni 3d": 83, "F 2p": 5, "Cl 3p": 2, "Ba 5d": 1, "Mn 3d": 1, "the rest": 8}, "other_spins_edge_below_the_valence_band_top_eV": 1.59, "other_spins_edge_above_the_conduction_band_bottom_eV": 1.19, "top_and_bottom_have_opposite_spins": false}, "ground_state": {"method": "r²SCAN+U", "program": "our DFT code", "energy_above_hull_meV_per_atom": 0, "magnetic_order": "ferrimagnetic", "kind_of_order_is_decided_in_this_method": false}, "notes_on_the_results": {"notes": ["The highest energy at which Ba 5p holds most of the states is −11.00 eV, and the next band begins 4.55 eV above that.", "The remaining notes are on the crystal's structure and ground state.", "The magnetic order is undecided, since the lowest states are too close to rank with confidence."]}, "run_times": {"this_property": ["Our DFT code, r²SCAN+U single point with density of states, 2 runs (24 atoms, 60 k-points, 560-point k-mesh for the density of states, spin-polarised): 2.2 to 2.6 min each on 16 vCPUs (AMD EPYC).", "Of these, the runs added for the analysis of the shells (methods run: r²SCAN+U) used 41 vCPU-minutes.", "Of these, the runs added for the analysis of the band edges (methods run: r²SCAN+U) used 35 vCPU-minutes.", "A calculation may also rest on runs that weren't added for it."]}}